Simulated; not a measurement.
{"series": "surface segregation, as the face changes (dopant: P; its sublattice: anion sites; crystal: GaN; cover: none)", "what_changes": "the face", "about": "These values are gathered from the members' own records, and the series may have further members that aren't given here. A pair of members is compared in the methods that have both. The methods disagree on it if two put it in opposite orders, each by more than any stated margin, and it's otherwise too close to tell if one is within that margin. Signs are counted likewise. A percentage is null where the mean size is within the margin. Agreement between methods doesn't show that they're right.", "quantities": [{"quantity": "the segregation energy from a deep layer to the lowest site in the outermost layer of the atoms that it replaces, with any cover left in place, in eV", "methods_and_checks": ["Plane-wave PAW DFT on slabs in the DFT code, with no zero-point terms. The structures were relaxed with r²SCAN+rVV10, and any other method is a single point on those. This sort of step missed our check against measurements. Against 6 measured segregation enthalpies on Si(001) and Ge(001), r²SCAN+rVV10 was off by 0.29 eV on average (53% of their mean size), and too low in 4. On the same structures the error was 0.30 eV (53%) in HSE06-D3(BJ), 0.26 eV (47%) in rev-vdW-DF2, 0.28 eV (51%) in RPBE. Of 9 differences over 0.3 eV between those cases, r²SCAN+rVV10 had the right sign in 8, and was off by 0.39 eV (72%) on average. The references are all one laboratory's, from growth that may not have reached equilibrium, and no compound was checked. RPBE has no dispersion term, so can put a state that dispersion binds, as it does a large adsorbed molecule, far too high. The methods' agreement is therefore also counted without it. "], "members": [{"member": "(000-1)-2×2 with metal adatoms", "r²SCAN+rVV10": -1.81, "HSE06-D3(BJ)": -1.77, "rev-vdW-DF2": -1.64, "RPBE": -1.65}, {"member": "(0001)-2×2 with metal adatoms", "r²SCAN+rVV10": -1.31, "HSE06-D3(BJ)": -1.27, "rev-vdW-DF2": -1.19, "RPBE": -1.15}, {"member": "(10-10)", "r²SCAN+rVV10": -2.25, "HSE06-D3(BJ)": -2.13, "rev-vdW-DF2": -2.2, "RPBE": -2.26, "ωB97M-V": -2.35}, {"member": "(11-20)", "r²SCAN+rVV10": -2.58, "HSE06-D3(BJ)": -2.44, "rev-vdW-DF2": -2.53, "RPBE": -2.56, "ωB97M-V": -2.67}], "agreement": {"margin": 0.03, "all methods but RPBE": {"on_each_member's_sign": {"agree": 4, "disagree": 0}, "on_each_pair's_order": {"agree": 6, "disagree": 0}}, "all methods": {"on_each_member's_sign": {"agree": 4, "disagree": 0}, "on_each_pair's_order": {"agree": 6, "disagree": 0}}, "HSE06-D3(BJ) against r²SCAN+rVV10": {"on_each_member's_sign": {"agree": 4, "disagree": 0}, "on_each_pair's_order": {"agree": 6, "disagree": 0}, "mean_difference": 0.085, "mean_absolute_difference_as_percent_of_the_mean_size": 4.3, "mean_absolute_difference_in_changes_between_members_as_percent_of_their_mean_size": 8.9}, "rev-vdW-DF2 against r²SCAN+rVV10": {"on_each_member's_sign": {"agree": 4, "disagree": 0}, "on_each_pair's_order": {"agree": 6, "disagree": 0}, "mean_difference": 0.0975, "mean_absolute_difference_as_percent_of_the_mean_size": 4.9, "mean_absolute_difference_in_changes_between_members_as_percent_of_their_mean_size": 10.1}, "ωB97M-V against r²SCAN+rVV10": {"on_each_member's_sign": {"agree": 2, "disagree": 0}, "on_each_pair's_order": {"agree": 1, "disagree": 0}, "mean_difference": -0.095, "mean_absolute_difference_as_percent_of_the_mean_size": 3.9, "mean_absolute_difference_in_changes_between_members_as_percent_of_their_mean_size": 3.0}, "RPBE against r²SCAN+rVV10": {"on_each_member's_sign": {"agree": 4, "disagree": 0}, "on_each_pair's_order": {"agree": 6, "disagree": 0}, "mean_difference": 0.0825, "mean_absolute_difference_as_percent_of_the_mean_size": 4.4, "mean_absolute_difference_in_changes_between_members_as_percent_of_their_mean_size": 15.3}}}, {"quantity": "the segregation energy from a deep layer to the lowest site in the second outermost layer of the atoms that it replaces, with any cover left in place, in eV", "methods_and_checks": ["Plane-wave PAW DFT on slabs in the DFT code, with no zero-point terms. The structures were relaxed with r²SCAN+rVV10, and any other method is a single point on those. This sort of step missed our check against measurements. Against 6 measured segregation enthalpies on Si(001) and Ge(001), r²SCAN+rVV10 was off by 0.29 eV on average (53% of their mean size), and too low in 4. On the same structures the error was 0.30 eV (53%) in HSE06-D3(BJ), 0.26 eV (47%) in rev-vdW-DF2, 0.28 eV (51%) in RPBE. Of 9 differences over 0.3 eV between those cases, r²SCAN+rVV10 had the right sign in 8, and was off by 0.39 eV (72%) on average. The references are all one laboratory's, from growth that may not have reached equilibrium, and no compound was checked. RPBE has no dispersion term, so can put a state that dispersion binds, as it does a large adsorbed molecule, far too high. The methods' agreement is therefore also counted without it. "], "members": [{"member": "(000-1)-2×2 with metal adatoms", "r²SCAN+rVV10": -1.3, "HSE06-D3(BJ)": -1.35, "rev-vdW-DF2": -1.28, "RPBE": -1.28}, {"member": "(0001)-2×2 with metal adatoms", "r²SCAN+rVV10": -0.44, "HSE06-D3(BJ)": -0.45, "rev-vdW-DF2": -0.41, "RPBE": -0.42}, {"member": "(10-10)", "r²SCAN+rVV10": -0.61, "HSE06-D3(BJ)": -0.51, "rev-vdW-DF2": -0.52, "RPBE": -0.49, "ωB97M-V": -0.56}, {"member": "(11-20)", "r²SCAN+rVV10": -0.41, "HSE06-D3(BJ)": -0.35, "rev-vdW-DF2": -0.39, "RPBE": -0.39, "ωB97M-V": -0.37}], "agreement": {"margin": 0.03, "all methods but RPBE": {"on_each_member's_sign": {"agree": 4, "disagree": 0}, "on_each_pair's_order": {"agree": 5, "disagree": 0, "too_close_to_tell": 1}}, "all methods": {"on_each_member's_sign": {"agree": 4, "disagree": 0}, "on_each_pair's_order": {"agree": 5, "disagree": 0, "too_close_to_tell": 1}}, "HSE06-D3(BJ) against r²SCAN+rVV10": {"on_each_member's_sign": {"agree": 4, "disagree": 0}, "on_each_pair's_order": {"agree": 5, "disagree": 0, "too_close_to_tell": 1}, "mean_difference": 0.025, "mean_absolute_difference_as_percent_of_the_mean_size": 8.0, "mean_absolute_difference_in_changes_between_members_as_percent_of_their_mean_size": 18.3}, "rev-vdW-DF2 against r²SCAN+rVV10": {"on_each_member's_sign": {"agree": 4, "disagree": 0}, "on_each_pair's_order": {"agree": 5, "disagree": 0, "too_close_to_tell": 1}, "mean_difference": 0.04, "mean_absolute_difference_as_percent_of_the_mean_size": 5.8, "mean_absolute_difference_in_changes_between_members_as_percent_of_their_mean_size": 7.7}, "ωB97M-V against r²SCAN+rVV10": {"on_each_member's_sign": {"agree": 2, "disagree": 0}, "on_each_pair's_order": {"agree": 1, "disagree": 0}, "mean_difference": 0.045, "mean_absolute_difference_as_percent_of_the_mean_size": 8.8, "mean_absolute_difference_in_changes_between_members_as_percent_of_their_mean_size": 5.0}, "RPBE against r²SCAN+rVV10": {"on_each_member's_sign": {"agree": 4, "disagree": 0}, "on_each_pair's_order": {"agree": 5, "disagree": 0, "too_close_to_tell": 1}, "mean_difference": 0.045, "mean_absolute_difference_as_percent_of_the_mean_size": 6.5, "mean_absolute_difference_in_changes_between_members_as_percent_of_their_mean_size": 10.6}}}]}